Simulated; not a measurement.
{"formula": "Sr6CaMg5", "space_group": "Cmmm", "property": "core-level shift in X-ray photoemission", "of": {"line": "Mg 2p", "reference": "magnesium, in space group 194"}, "method": {"name": "r²SCAN without spin–orbit coupling, with a core electron lifted to the Fermi level on one atom in a supercell of 72 atoms, and the valence electrons relaxed (ΔSCF). Our own script subtracts the reference crystal's result", "program": "VASP 6.6.1", "known_error": "In our tests on 43 lines of metals it missed the measured shifts by 0.3 eV on average, and Pd's and Pt's in intermetallics were about 0.6 too high."}, "notes": ["The sites of Mg are numbered as the structure lists them, and a value without a site is the mean over its atoms.", "A positive shift is a higher binding energy than the reference's. The initial-state part is from the level's depth in the ground state, and the screening part is positive where the hole is screened less well than in the reference. Satellites, vibrations and surfaces are left out.", "The level's depth is from the crystal's own cell, and the screening part from two runs of the supercell with the same settings, with the hole and without. There the hole's atom is a species of its own, and the others may have softer PAW files.", "The reference was calculated at its measured structure."], "structure": {"cell": {"a": 6.004, "b": 18, "c": 8.631}, "sites": [["Sr", "4k", 0, 0, 0.2675], ["Sr", "8n", 0, 0.3271, 0.2566], ["Ca", "2b", 0.5, 0, 0], ["Mg", "2c", 0.5, 0, 0.5], ["Mg", "4i", 0, 0.1568, 0], ["Mg", "4j", 0, 0.1657, 0.5]], "relaxed_in": "r²SCAN", "starting_structure": "a calculated one from the Alexandria database"}, "values": {"binding_energy_from_the_fermi_level_eV": 49.24, "binding_energy_shift_eV": -0.26, "initial_state_part_eV": -0.05, "screening_part_eV": -0.21, "binding_energy_from_the_fermi_level_by_site_eV": {"Mg1": 49.23, "Mg2": 49.27, "Mg3": 49.22}, "binding_energy_shift_by_site_eV": {"Mg1": -0.27, "Mg2": -0.23, "Mg3": -0.28}, "initial_state_part_by_site_eV": {"Mg1": -0.07, "Mg2": -0.01, "Mg3": -0.08}, "screening_part_by_site_eV": {"Mg1": -0.21, "Mg2": -0.21, "Mg3": -0.2}, "counted_from": "the Fermi level", "reference_counted_from": "the Fermi level"}, "ground_state": {"method": "r²SCAN", "program": "our DFT code", "energy_above_hull_meV_per_atom": 57, "magnetic_order": "none"}, "run_times": {"this_property": ["VASP, r²SCAN ground state with its core levels, 2 runs: 19 s (2 atoms, 5,733 k-points) and 2.4 min (12 atoms, 192 k-points) on 16 vCPUs.", "VASP, r²SCAN ΔSCF core-level binding energy from a ground state and a core-hole run, 4 runs: from 2.1 min (36 atoms, 48 k-points) to 22 min (72 atoms, 2×2×2 k-mesh) on 16 vCPUs, summing to 65 min.", "Together these used 18 vCPU-hours.", "Its runs, timed or not, include those on its reference."]}}